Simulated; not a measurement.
{"formula": "SnGe2S6", "space_group": "C2/c", "property": "Mössbauer parameters", "of": {"nucleus": "119Sn"}, "method": {"name": "r²SCAN+rVV10", "program": "dft", "known_error": "In our tests its isomer shifts missed 27 measured ones by 0.12 mm/s on average, and its splittings were typically a quarter off, and too large for tin(II)."}, "notes": ["The parameters are for atoms at rest. Velocities are for the γ ray of 23.87 keV. The splitting has the sign of eQVzz, for the excited level's tabulated quadrupole moment Q of −132 mb (Stone, IAEA, INDC(NDS)-0833, 2021).", "The isomer shift is against CaSnO₃ or SnO₂, from the density at the nucleus by a straight line that is fitted to the measured shifts of 27 sites. How well it ranks similar crystals hasn't been tested.", "Spin–orbit coupling is left out, which can move the gradients at and beside Sn. In our tests it moved some heavy elements' by next to nothing, and Bi's in Bi₂Se₃ by over half.", "The remaining notes are on the crystal's structure and ground state.", "The gap in r²SCAN+rVV10 is typically 20 to 30% too narrow, by our tests."], "structure": {"cell": {"a": 12.856, "b": 12.765, "c": 5.925, "beta": 115.66}, "sites": [["Sn", "4e", 0, 0.1976, 0.25], ["Ge", "8f", 0.2077, 0.4192, 0.3246], ["S", "8f", 0.1086, 0.0833, 0.6035], ["S", "8f", 0.1258, 0.2783, 0.0956], ["S", "8f", 0.1459, 0.4288, 0.6191]], "relaxed_in": "r²SCAN+rVV10", "starting_structure": "a calculated one from the Alexandria database"}, "values": {"sites": {"Sn": {"isomer_shift_mm_per_s": 1.4, "quadrupole_splitting_mm_per_s": 0.4, "Vzz_1e21_V_per_m2": -4.44, "asymmetry": 0.72, "Vzz_axis": "at 25° to its shortest bond (to S)"}}}, "ground_state": {"method": "r²SCAN+rVV10", "program": "dft", "energy_above_hull_meV_per_atom": 66, "magnetic_order": "none"}, "notes_on_the_results": {"notes": ["By Löwdin's projections, Sn's valence shell holds 1.19 s and 1.93 p electrons, of which the p orbital along the axis of Vzz holds 0.65 electrons, and the two across it 0.64 each on average. These counts move charge from anions to cations, so they compare only between sites with like neighbours, and to about 0.03 electron. In our tests an imbalance of under 0.2 electron followed the gradient poorly. In a few test crystals an s electron was worth about +3.6 mm/s of shift, and a p electron −0.4."]}, "run_times": {"this_property": ["r²SCAN+rVV10 single point with electric field gradients (18 atoms, 90 k-points): 13 s on 16 vCPUs (AMD EPYC).", "r²SCAN+rVV10 single point (18 atoms, 90 k-points): 18 s on 16 vCPUs (AMD EPYC).", "Together these used 8.3 vCPU-minutes."]}}